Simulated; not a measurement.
{"formula": "TlNb2PS10", "space_group": "Pc", "property": "spin–orbit splittings at the band edges", "method": {"name": "r²SCAN with spin–orbit coupling", "program": "dft", "known_error": "In our tests on 11 semiconductors with no atom heavier than tellurium, r²SCAN's split-off energies were typically 5% under the measured ones (in Carrier and Wei, arXiv:cond-mat/0403409), while its gaps are usually too narrow, and its spin splittings have had only one test against measurement (Sakano et al., arXiv:1205.3005)."}, "notes": ["The bands, and so the gap, were made self-consistent with spin–orbit coupling, with no atom moved.", "Coordinates of k are in the reciprocal axes of the conventional cell.", "The remaining notes are on the crystal's structure and ground state.", "The gap in r²SCAN+rVV10 is typically 20 to 30% too narrow, by our tests."], "caution": "The crystal's structure or ground state is in some doubt; see the notes after the results.", "structure": {"cell": {"a": 6.944, "b": 7.347, "c": 13.055, "beta": 106.53}, "sites": [["Tl", "2a", 0, 0.0095, 0], ["Nb", "2a", 0.4167, 0.4352, 0.2424], ["Nb", "2a", 0.4248, 0.4442, 0.9528], ["P", "2a", 0.5773, 0.094, 0.122], ["S", "2a", 0.1552, 0.3632, 0.3316], ["S", "2a", 0.1549, 0.3722, 0.7881], ["S", "2a", 0.1594, 0.45, 0.0582], ["S", "2a", 0.3532, 0.3329, 0.5889], ["S", "2a", 0.373, 0.0908, 0.2097], ["S", "2a", 0.4356, 0.0876, 0.9605], ["S", "2a", 0.6792, 0.3493, 0.4142], ["S", "2a", 0.685, 0.3602, 0.1388], ["S", "2a", 0.6968, 0.3896, 0.8635], ["S", "2a", 0.7867, 0.0939, 0.672]], "relaxed_in": "r²SCAN+rVV10", "starting_structure": "a calculated one from the Materials Project"}, "values": {"r²SCAN_gap_without_the_coupling_eV": 1.46, "r²SCAN_gap_with_the_coupling_eV": 1.4, "valence_top_at": "near k = (0.42, 0, −0.5)", "conduction_bottom_at": "near k = (0.33, 0.5, −0.29)", "valence_spin_splitting_meV": 4, "conduction_spin_splitting_meV": 14}, "ground_state": {"method": "r²SCAN+rVV10", "program": "dft", "energy_above_hull_meV_per_atom": 0, "magnetic_order": "none"}, "notes_on_the_results": {"notes": ["Without the coupling, neither edge is a threefold level that lies clear of the other bands, so no split-off energy is given.", "Spins at the valence edge: the band's two branches lie 3.8 meV apart. The edge lies 0.079 Å⁻¹ from the zone-boundary point k = (0.5, 0, −0.5), where time reversal makes them meet, and 21 meV higher than the band there. That is more than the splitting, so the edge has been moved by something else, and no linear coefficient describes it.", "Spins at the conduction edge: the band's two branches lie 14 meV apart. The edge lies 0.162 Å⁻¹ from the zone-boundary point k = (0.5, 0.5, −0.5), where time reversal makes them meet, and 38 meV lower than the band there. That is more than the splitting, so the edge has been moved by something else, and no linear coefficient describes it.", "The remaining notes are on the crystal's structure and ground state.", "The crystal's strongest bonds, judged by their lengths, formed layers before its relaxation, and now form a three-dimensional network."]}, "run_times": {"this_property": ["r²SCAN single point (28 atoms, 16 k-points): 27 s on 4 vCPUs (AMD EPYC).", "r²SCAN single point (28 atoms, 75 k-points): 23 s on 16 vCPUs (AMD EPYC).", "r²SCAN single point with band energies, 3 runs (28 atoms, 16 k-points): from 16 s (bands at 11 k-points) to 39 s (bands at 69 k-points) on 16 vCPUs (AMD EPYC), summing to 90 s.", "r²SCAN+SOC single point with band energies (28 atoms, 16 k-points, with a search for the band edges over many further k-points): 3.1 min on 16 vCPUs (AMD EPYC).", "Together these used 82 vCPU-minutes."]}}